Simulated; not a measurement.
{"formula": "PrInO3", "space_group": "Pnma", "property": "dielectric response", "method": {"name": "r²SCAN perturbation theory, at 0 K", "program": "our DFT code", "known_error": "In our tests against measurements, in r²SCAN, electronic permittivities of main-group and closed-shell compounds were typically 4% too high (65 crystals), and static ones from 20 to 40 were 16% off (20, mostly measured at room temperature); in oxides with 4f in the core, three electronic ones were within 7% and four static ones under 30 were 1 to 22% off."}, "notes": ["The indices and the reflectance, at normal incidence, hold well below the gap and above the vibrations, and the polarisability is by Clausius and Mossotti's relation. A single permittivity is a mean over directions, and the single index and the reflectance follow from the mean electronic permittivity. The principal indices are listed lowest first, and the birefringence is their spread.", "Tensors have x along a and y in the plane of a and b, and a Born tensor is that of the atom at its site's listed position, with a row for each direction of the field. An element's sites are numbered in the structure's order.", "The listed frequencies are harmonic, at Γ and transverse, with each degenerate set given once. Stability away from Γ wasn't calculated.", "The remaining notes are on the crystal's structure and ground state.", "Pr is calculated as trivalent, with its 4f electrons held in the core, so their moment and levels are left out. Its PAW file is pslibrary's, regenerated with an added f projector that was set by agreement with VASP.", "Pr's filled 4f level can really lie above the anions' bands, and narrow the gap greatly.", "The gap in r²SCAN is usually too narrow, unless a real 4f level lies inside it."], "caution": "The crystal's structure or ground state is in some doubt; see the notes after the results.", "structure": {"cell": {"a": 5.958, "b": 8.205, "c": 5.676}, "sites": [["Pr", "4c", 0.0606, 0.25, 0.4812], ["In", "4a", 0, 0, 0], ["O", "4c", 0.4526, 0.25, 0.6182], ["O", "8d", 0.1971, 0.5618, 0.6945]], "relaxed_in": "r²SCAN", "starting_structure": "a calculated one from the Materials Project"}, "values": {"static_permittivity": 20.2, "electronic_permittivity": 4.43, "ionic_permittivity": 15.8, "refractive_index": 2.11, "principal_refractive_indices": [2.074, 2.119, 2.124], "birefringence": 0.051, "reflectance_below_the_gap": 0.127, "electronic_polarisability_Å3_per_formula_unit": 8.84, "static_permittivity_tensor": [[17.8, 0, 0], [0, 22.2, 0], [0, 0, 20.7]], "electronic_permittivity_tensor": [[4.49, 0, 0], [0, 4.3, 0], [0, 0, 4.51]], "born_charges_e": [{"site": "Pr", "mean": 3.98, "tensor": [[4.14, 0, 0.11], [0, 3.61, 0], [0.27, 0, 4.19]]}, {"site": "In", "mean": 3.36, "tensor": [[3.4, -0.11, 0.11], [-0.08, 3.36, 0.04], [0.13, 0.12, 3.33]]}, {"site": "O1", "mean": -2.47, "tensor": [[-2.23, 0, -0.47], [0, -2.49, 0], [-0.47, 0, -2.69]]}, {"site": "O2", "mean": -2.43, "tensor": [[-2.66, 0.17, 0.07], [0.24, -2.24, -0.04], [0.05, -0.06, -2.41]]}], "infrared_active_frequencies_cm-1": [100, 111, 114, 135, 147, 157, 183, 195, 197, 219, 228, 239, 257, 267, 285, 325, 354, 378, 398, 475, 489, 508, 512, 520, 551], "permittivity_that_each_adds": [0.35, 0.05, 1.23, 1.87, 1.96, 0.24, 0.69, 0.37, 1.42, 1.6, 0.24, 0.19, 0.14, 1.49, 0.97, 0.06, 1.08, 1.13, 0.25, 0.01, 0.11, 0.05, 0.08, 0.17, 0.08], "other_optical_frequencies_cm-1": [71, 107, 109, 117, 117, 126, 131, 140, 161, 184, 200, 219, 226, 260, 269, 290, 318, 332, 356, 387, 399, 399, 411, 415, 421, 438, 491, 492, 532, 566, 607, 614], "highest_polar_longitudinal_frequency_cm-1": 618}, "ground_state": {"method": "r²SCAN", "program": "our DFT code", "energy_above_hull_meV_per_atom": 0, "magnetic_order_without_4f_moments": "none"}, "notes_on_the_results": {"notes": ["Of the 15.8 that the ions add to the mean permittivity, 1.96 comes from the vibration at 147 cm⁻¹ (kinetic energy 46% Pr, 32% In and 22% O), 1.87 from that at 135 cm⁻¹ (41% Pr, 37% In and 23% O) and 1.60 from that at 219 cm⁻¹ (66% O and 29% In). The lowest vibration that adds 0.1 or more is at 100 cm⁻¹ (64% Pr and 31% In), and adds 0.35. The polar vibrations' mean frequency, weighted by what each adds and taken over inverse squares, is 178 cm⁻¹.", "The lowest optical vibration's kinetic energy is 53% Pr, 24% O and 23% In, and the highest one's 100% O.", "The structure's symmetry forbids piezoelectricity.", "The remaining notes are on the crystal's structure and ground state.", "Learned potentials relaxed some other structures of this formula and put them higher, and DFT didn't calculate them, so one may still be lower."]}, "run_times": {"this_property": ["Our DFT code, r²SCAN DFPT Γ-point phonons, permittivity and Born charges with their ground state (20 atoms, 36 k-points, 144-point k-mesh for the field's response in a reduced basis): 27 min on 4 vCPUs (Intel Xeon 6975P-C)."]}}